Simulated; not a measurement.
{"formula": "SrGa2O4", "space_group": "P2_1", "property": "dielectric response", "method": {"name": "r²SCAN perturbation theory, at 0 K", "program": "dft", "known_error": "In our tests against measurements, in r²SCAN, electronic permittivities of main-group and closed-shell compounds were typically 4% too high (65 crystals), and static ones under 20 were 4% off (85, mostly measured at room temperature)."}, "notes": ["The indices and the reflectance, at normal incidence, hold well below the gap and above the vibrations, and the polarisability is by Clausius and Mossotti's relation. A single permittivity is a mean over directions, and the single index and the reflectance follow from the mean electronic permittivity. The principal indices are listed lowest first, and the birefringence is their spread.", "Tensors have x along a and y in the plane of a and b, and a Born tensor is that of the atom at its site's listed position, with a row for each direction of the field. An element's sites are numbered in the structure's order.", "The listed frequencies are harmonic, at Γ and transverse, with each degenerate set given once. Stability away from Γ wasn't calculated.", "The static permittivity is for a cell that keeps its shape, so it leaves out any part from a piezoelectric strain.", "The remaining notes are on the crystal's structure and ground state.", "The gap in r²SCAN is typically 20 to 30% too narrow, by our tests."], "caution": "The crystal's structure or ground state is in some doubt; see the notes after the results.", "structure": {"cell": {"a": 5.316, "b": 8.984, "c": 8.496, "beta": 93.77}, "sites": [["Sr", "2a", 0.1964, 0, 0.0361], ["Sr", "2a", 0.2459, 0.008, 0.49], ["Ga", "2a", 0.1927, 0.6756, 0.3242], ["Ga", "2a", 0.2239, 0.6726, 0.7159], ["Ga", "2a", 0.2694, 0.3449, 0.2024], ["Ga", "2a", 0.2942, 0.333, 0.8094], ["O", "2a", 0.0627, 0.7931, 0.852], ["O", "2a", 0.0894, 0.4841, 0.7298], ["O", "2a", 0.0961, 0.7361, 0.5201], ["O", "2a", 0.1165, 0.1568, 0.7898], ["O", "2a", 0.3419, 0.4925, 0.3469], ["O", "2a", 0.3694, 0.4075, 0.0103], ["O", "2a", 0.3944, 0.8293, 0.2699], ["O", "2a", 0.4293, 0.1685, 0.2643]], "relaxed_in": "r²SCAN", "starting_structure": "a guess, made by putting other elements into another crystal's structure, and relaxing or resizing it with learned potentials"}, "values": {"static_permittivity": 9.48, "electronic_permittivity": 3.17, "ionic_permittivity": 6.31, "refractive_index": 1.78, "principal_refractive_indices": [1.765, 1.784, 1.791], "birefringence": 0.026, "reflectance_below_the_gap": 0.079, "electronic_polarisability_Å3_per_formula_unit": 10.1, "static_permittivity_tensor": [[9.56, 0, -1.65], [0, 9.53, 0], [-1.65, 0, 9.35]], "electronic_permittivity_tensor": [[3.21, 0, 0.01], [0, 3.18, 0], [0.01, 0, 3.12]], "born_charges_e": [{"site": "Sr1", "mean": 2.46, "tensor": [[2.4, -0.04, 0.08], [-0.08, 2.39, 0.05], [0.02, 0.12, 2.59]]}, {"site": "Sr2", "mean": 2.49, "tensor": [[2.5, -0.08, 0.11], [0.01, 2.44, 0.06], [0.16, 0.04, 2.53]]}, {"site": "Ga1", "mean": 2.66, "tensor": [[2.65, 0.19, 0.09], [-0.21, 2.78, -0.2], [-0.14, 0.1, 2.54]]}, {"site": "Ga2", "mean": 2.67, "tensor": [[2.8, -0.16, -0.2], [0.12, 2.63, 0.08], [0.14, -0.16, 2.59]]}, {"site": "Ga3", "mean": 2.69, "tensor": [[2.61, -0.16, 0.1], [0.15, 2.76, 0.25], [-0.16, -0.13, 2.69]]}, {"site": "Ga4", "mean": 2.67, "tensor": [[2.84, 0.22, -0.08], [-0.18, 2.6, 0.02], [0.08, 0.25, 2.56]]}, {"site": "O1", "mean": -1.94, "tensor": [[-2.2, 0.28, 0.09], [0.3, -1.88, -0.37], [0.21, -0.44, -1.75]]}, {"site": "O2", "mean": -1.99, "tensor": [[-1.87, 0.06, -0.14], [0.02, -2.38, 0.31], [-0.19, 0.38, -1.71]]}, {"site": "O3", "mean": -1.96, "tensor": [[-1.47, -0.11, 0.13], [-0.12, -1.78, 0.09], [0.08, 0.05, -2.63]]}, {"site": "O4", "mean": -1.94, "tensor": [[-2.01, -0.3, -0.41], [-0.33, -1.97, 0], [-0.43, 0, -1.84]]}, {"site": "O5", "mean": -1.93, "tensor": [[-1.7, 0.21, -0.23], [0.22, -2.38, -0.39], [-0.23, -0.46, -1.71]]}, {"site": "O6", "mean": -1.95, "tensor": [[-1.84, -0.19, 0.21], [-0.2, -1.4, 0.07], [0.21, -0.01, -2.6]]}, {"site": "O7", "mean": -1.96, "tensor": [[-2.36, -0.29, 0.46], [-0.29, -1.85, 0.22], [0.51, 0.26, -1.68]]}, {"site": "O8", "mean": -1.97, "tensor": [[-2.36, 0.24, -0.2], [0.22, -1.98, 0.18], [-0.27, 0.2, -1.57]]}], "infrared_active_frequencies_cm-1": [66, 70, 89, 92, 93, 98, 98, 107, 109, 113, 114, 118, 123, 129, 133, 136, 144, 145, 149, 164, 168, 175, 180, 181, 186, 187, 191, 192, 202, 214, 224, 228, 240, 245, 247, 255, 259, 263, 264, 269, 271, 278, 284, 304, 307, 310, 326, 344, 355, 436, 439, 444, 446, 455, 456, 473, 487, 506, 508, 515, 519, 525, 532, 557, 572, 642, 645, 657, 662, 672, 673, 677, 695, 703, 743, 744, 752, 763, 771, 788, 790], "permittivity_that_each_adds": [0.55, 0.25, 0.02, 0.13, 0.06, 0.37, 0.09, 0.05, 0.13, 0.07, 0.04, 0.0, 0.18, 0.0, 0.03, 0.28, 0.23, 0.0, 0.23, 0.42, 0.04, 0.03, 0.0, 0.02, 0.01, 0.03, 0.0, 0.02, 0.0, 0.01, 0.01, 0.0, 0.07, 0.01, 0.0, 0.1, 0.03, 0.13, 0.08, 0.45, 0.01, 0.0, 0.13, 0.07, 0.11, 0.08, 0.23, 0.12, 0.0, 0.03, 0.01, 0.03, 0.15, 0.0, 0.05, 0.0, 0.02, 0.28, 0.14, 0.01, 0.03, 0.02, 0.05, 0.0, 0.04, 0.05, 0.03, 0.0, 0.16, 0.03, 0.11, 0.01, 0.03, 0.08, 0.0, 0.0, 0.01, 0.0, 0.0, 0.01, 0.0], "other_optical_frequencies_cm-1": [], "highest_polar_longitudinal_frequency_cm-1": 801}, "measured": ["Measured on SrGa2O4 (P21/c): static permittivity 9.2 (ceramic, microwave frequency, sintered at 1275 C).", "Measured on SrGa2O4 (phase not stated): static permittivity 9.2 (ceramic, at microwave frequency, sintered at 1275 C)."], "ground_state": {"method": "r²SCAN", "program": "dft", "energy_above_hull_meV_per_atom": 7, "magnetic_order": "none"}, "notes_on_the_results": {"notes": ["Of the 6.31 that the ions add to the mean permittivity, 0.55 comes from the vibration at 66 cm⁻¹ (kinetic energy 45% Sr, 32% O and 24% Ga). The polar vibrations' mean frequency, weighted by what each adds and taken over inverse squares, is 131 cm⁻¹.", "The lowest optical vibration's kinetic energy is 45% Sr, 32% O and 24% Ga, and the highest one's 95% O.", "The remaining notes are on the crystal's structure and ground state.", "The crystal lies 7 meV per atom above another structure of this formula, one from the Materials Project in space group P2_1/c."]}, "run_times": {"this_property": ["r²SCAN DFPT Γ-point phonons, permittivity and Born charges with their ground state (28 atoms, 24 k-points, further k-points of its own for the field's response): 6.7 min on 16 vCPUs (Intel Xeon)."]}}